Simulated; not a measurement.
{"property": "XPS core-level shifts at a defect", "host": "hexagonal La₂O₃", "formula": "La2O3", "space_group": "P-3m1", "defect": "Y on a site of La next to an interstitial O", "symbol": "Y_La–O_i(-2)", "charge": -2, "series": ["Core-level shifts of Y in hexagonal La₂O₃", "Core-level shifts of the host's atoms around a guest on a site of La next to an interstitial O in hexagonal La₂O₃"], "method": "Every value is calculated by DFT, and not measured, in the plane-wave PAW program VASP 6.6.1. The cell has 120 sites, on a lattice from r²SCAN in our DFT code, with one mean-value k-point, a cutoff of 410 eV and the PAW files La, O and Y_sv. The start is the lowest state of this charge in an earlier search of many sites, shapes and spins, in r²SCAN and HSE06. Its relaxation is in the meta-GGA r²SCAN, as a closed shell. That state's bonds, charges and core levels are used to choose at most three atoms, within 5.5 Å of the defect. On that structure, r²SCAN, the screened hybrid HSE06 and the GGA PBEsol give each one's binding energy as the difference of two total energies (ΔSCF), without and with a whole core hole. Its electron leaves the cell, the valence electrons relax, and the atoms and the other core electrons are held. The hole has no spin, and there is no spin–orbit coupling. Such an energy holds a constant of the PAW file, so only its shift is given, from a reference in the same supercell. Our own code aligns each cell with the perfect one by its far atoms' core levels, and takes out the potential of a charged defect's images, as Kumagai and Oba's point charges (Phys. Rev. B 89, 195205) in the crystal's calculated static permittivity. Bader charges are from critic2, with the smooth valence density summed in the whole density's basins, so they can differ from all-electron ones. The warm-ups start from neutral atoms' density, which in a charged cell draws a harmless warning from VASP's mixer (BRMIX).", "definitions": "A positive shift is to a higher binding energy. It's that between two peaks of one sample, with one Fermi level, in the limit of few defects. A defect that moves the Fermi level also moves all the peaks together, which isn't counted. A charged defect's own potential is counted, with no screening by free carriers or by a nearby defect of the other sign. The initial-state part is from the Kohn–Sham core level in the ground state, and the screening part is the rest, which is negative where the electrons screen the hole better than at the reference. The final state is the one that an SCF with a closed shell reached, and there are no satellites, widths or intensities. Few atoms lie beside a dilute defect, so a shift doesn't show that its peak could be seen. A small v is a vacancy.", "lab_check": "This method missed its lab check, whose mark was a mean miss of 25%. On 36 shifts of a host's atom with one or two known bonds changed, r²SCAN's mean miss was 0.63 eV, or 56% of the measured shifts' mean size (59% in HSE06 and 52% in PBEsol). Of the 34 that were measured at 0.3 eV or more, it gave 33 the right sign and 1 almost no shift, but it gave the smaller shift of Si–H in silicon the wrong sign. All are lines of O, C, Si, Ge or As, so no metal's line was checked, and none was measured at a lone defect in a bulk crystal. They are of the same bond at a surface, at an interface or in a film, where its strain, screening and charge differ. Our shift was too large in 13 of the 14 where our defect was charged (mostly O–H), and too small in 15 of the 22 where it was neutral. On 6 shifts between two forms of a guest, mostly in heavily doped or implanted samples, r²SCAN's mean miss was 2.55 eV (89%), with every sign right. Most of that miss is from two shifts in SiO₂ between forms of opposite charge, which it made about 2.5 times too large.", "known_error": "In our tests in r²SCAN, a cell about twice as large moved 35 shifts at 16 charged defects by a mean 0.02 eV (1.5% of their mean size) and at most 0.08, and 12 shifts at 6 neutral ones by a mean 0.04 eV (6%) and at most 0.15, at a deep defect in silicon. A cutoff of 600 eV with harder PAW files for the light elements moved 20 shifts by a mean 0.01 eV (0.7%). Like atoms' core levels in the perfect cells differ by up to 0.04 eV, and mostly by under 0.01, so a shift of under 0.1 eV means little. Searching 61 defects again, with three times the random moves, found a lower state at 7 of their 183 stable charges (4%).", "lines": [{"line": "Y 3d", "atom": "Y4", "which": "the defect's own Y", "neighbours_in_r²SCAN": "5 O at 2.21 to 2.33 Å", "Bader_charge_in_r²SCAN_e": 2.17, "against": "the line of Y_La(0) in the same crystal", "shift_eV": {"r²SCAN": -0.59, "HSE06": -0.6, "PBEsol": -0.56}, "agreement_between_methods": "The three methods agree on the sign. They span 0.04 eV, or 7% of their mean size.", "parts_in_r²SCAN_eV": {"initial_state": -0.66, "screening": 0.07}, "alignment_and_images_included_in_r²SCAN_eV": -0.13, "reference_sites_in_r²SCAN": [{"neighbours": "7 O at 2.25 to 2.69 Å", "Bader_charge_e": 2.19}]}, {"line": "O 1s", "atom": "O1", "which": "part of the defect itself, on no site of O's own or sharing one", "neighbours_in_r²SCAN": "4 La at 2.26 to 3.06 Å and 4 O at 2.69 to 2.85 Å", "Bader_charge_in_r²SCAN_e": -1.33, "against": "the mean line of O's sites in the perfect crystal", "shift_eV": {"r²SCAN": -0.66, "HSE06": -0.73, "PBEsol": -0.64}, "agreement_between_methods": "The three methods agree on the sign. They span 0.09 eV, or 13% of their mean size.", "parts_in_r²SCAN_eV": {"initial_state": -0.66, "screening": 0.0}, "alignment_and_images_included_in_r²SCAN_eV": -0.26, "reference_sites_in_r²SCAN": [{"share": 0.33, "neighbours": "6 La at 2.73 Å", "Bader_charge_e": -1.44, "shift_from_the_mean_eV": -0.26}, {"share": 0.67, "neighbours": "4 La at 2.37 to 2.45 Å", "Bader_charge_e": -1.36, "shift_from_the_mean_eV": 0.13}]}], "structure_in_r²SCAN": {"shape": "One O lies between the sites, with 4 La at 2.26 to 3.06 Å and 4 O at 2.69 to 2.85 Å. One O lies between the sites, with 4 La at 2.30 to 2.47 Å and 4 O at 2.80 to 2.90 Å. One O lies between the sites, with 1 Y at 2.23 Å, 3 La at 2.34 to 2.39 Å and 4 O at 2.74 to 2.89 Å. One Y lies on a 7-fold site of La, with 5 O at 2.21 to 2.33 Å. A 4-fold site of O is empty, 1.55 Å from the O, 3.81 Å from the O and 1.55 Å from the O. A 4-fold site of O is empty, 1.96 Å from the O, 1.18 Å from the O and 4.10 Å from the O. The two empty sites are 2.89 Å apart. The empty site of O is of kind 2 of 2, which has 4 La at 2.37 to 2.45 Å in the perfect crystal. The empty site of O is of kind 2 of 2, which has 4 La at 2.37 to 2.45 Å in the perfect crystal.", "largest_force_eV_per_Å": 0.04, "nearest_and_most_shifted_atoms": {"columns": "atom, x, y and z (Å from the defect's middle), Bader charge (e), and initial-state shift (eV; La 3d, O 1s and Y 3d) from its own site in the perfect crystal, or for one of the defect's own atoms from its reference", "rows": ["O1 0.453 0.717 -0.714 -1.33 -0.66", "O2 1.186 -0.921 -2.931 -1.36 -0.49", "O3 -0.994 0.318 1.576 -1.38 -0.60", "Y4 -0.902 0.362 3.799 +2.17 -0.66", "O5 -0.872 2.519 4.259 -1.40 -0.13", "La6 -0.748 2.467 0.572 +2.09 -0.02", "O7 -2.746 -0.774 4.260 -1.41 -0.13", "O8 1.002 -0.704 4.177 -1.41 -0.12", "La9 -0.756 0.395 -2.600 +2.05 -0.38", "La10 1.071 -0.705 0.951 +2.07 -0.28", "La11 1.090 -3.178 -2.501 +2.06 -0.25", "La12 3.029 0.368 -2.333 +2.08 -0.01", "O13 -0.875 0.343 6.127 -1.39 -0.16", "La14 -2.895 -0.845 0.863 +2.07 -0.11", "La15 1.171 -0.843 -5.401 +2.08 -0.28", "O16 -2.616 -0.688 -1.556 -1.39 -0.10", "O17 -3.314 1.649 2.316 -1.40 -0.46", "O18 -0.835 -2.411 2.272 -1.41 -0.40", "La19 -4.812 0.379 3.730 +2.07 -0.39", "La20 -4.818 2.596 0.694 +2.08 -0.46", "La21 -0.825 -4.215 0.680 +2.08 -0.43"]}, "references": {"Y_La(0)": "One Y lies on a 7-fold site of La, with 7 O at 2.25 to 2.69 Å."}, "primitive_cell_Å": ["3.9352 0.0000 0.0000", "-1.9676 3.4080 0.0000", "0.0000 0.0000 6.1270"], "supercell_matrix": [[2, 4, 0], [2, -2, 0], [-1, -2, -2]], "nearest_image_Å": 13.6}, "run_times": ["r²SCAN relaxation in VASP, with core levels and a triplet's single point, 2 runs (120 to 121 atoms): 2,207 to 4,507 s each on 16 vCPUs (AMD EPYC).", "r²SCAN relaxation of the perfect cell in VASP, with core levels (120 atoms): 1,021 s on 16 vCPUs (AMD EPYC).", "r²SCAN single point in VASP, and its Bader charges in critic2, 3 runs (120 to 121 atoms): 481 to 1,634 s each on 16 vCPUs (AMD EPYC).", "r²SCAN single points without a core hole and with each, in VASP, from a semilocal warm-up, 3 runs (120 to 121 atoms): 2,306 to 2,748 s each on 16 vCPUs (AMD EPYC, Intel Xeon).", "HSE06 single point without a core hole, in VASP, from a semilocal warm-up, 3 runs (120 to 121 atoms): 1,065 to 1,659 s each on 16 vCPUs (AMD EPYC, Intel Xeon).", "HSE06 single point with a core hole, in VASP, from a semilocal warm-up, 5 runs (120 to 121 atoms): 1,027 to 1,818 s each on 16 vCPUs (AMD EPYC, Intel Xeon).", "PBEsol single points without a core hole and with each, in VASP, from a semilocal warm-up, 3 runs (120 to 121 atoms): 594 to 1,007 s each on 16 vCPUs (AMD EPYC, Intel Xeon).", "PBEsol single point without a core hole, in VASP, from a semilocal warm-up (120 atoms): 292 s on 16 vCPUs (AMD EPYC)."]}